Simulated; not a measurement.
{"formula": "Ba3CaSb2O9", "space_group": "P-3m1", "property": "dielectric response", "method": {"name": "r²SCAN perturbation theory, at 0 K", "program": "dft", "known_error": "In our tests against measurements, in r²SCAN, electronic permittivities of main-group and closed-shell compounds were typically 4% too high (65 crystals), and static ones from 20 to 40 were 16% off (20, mostly measured at room temperature)."}, "notes": ["The indices and the reflectance, at normal incidence, hold well below the gap and above the vibrations, and the polarisability is by Clausius and Mossotti's relation. A single permittivity is a mean over directions, and the single index and the reflectance follow from the mean electronic permittivity. The principal indices are listed lowest first, and the birefringence is their spread.", "Tensors have x along a and y in the plane of a and b, and a Born tensor is that of the atom at its site's listed position, with a row for each direction of the field. An element's sites are numbered in the structure's order.", "The listed frequencies are harmonic, at Γ and transverse, with each degenerate set given once. Stability away from Γ wasn't calculated.", "The values leave out spin–orbit coupling.", "The remaining notes are on the crystal's structure and ground state.", "The gap in r²SCAN is typically 20 to 30% too narrow, by our tests."], "caution": "The crystal's structure or ground state is in some doubt; see the notes after the results.", "structure": {"cell": {"a": 5.894, "c": 7.279}, "sites": [["Ba", "1a", 0, 0, 0], ["Ba", "2d", "1/3", "2/3", 0.3402], ["Ca", "1b", 0, 0, 0.5], ["Sb", "2d", "1/3", "2/3", 0.8348], ["O", "3e", 0.5, 0, 0], ["O", "6i", 0.1756, 0.8244, 0.6875]], "relaxed_in": "r²SCAN", "starting_structure": "a calculated one from the Alexandria database"}, "values": {"static_permittivity": 22.8, "electronic_permittivity": 4.08, "ionic_permittivity": 18.7, "refractive_index": 2.02, "principal_refractive_indices": [2.017, 2.02, 2.02], "birefringence": 0.003, "reflectance_below_the_gap": 0.114, "electronic_polarisability_Å3_per_formula_unit": 26.5, "static_permittivity_tensor": [[25.1, 0, 0], [0, 25.1, 0], [0, 0, 18.3]], "electronic_permittivity_tensor": [[4.08, 0, 0], [0, 4.08, 0], [0, 0, 4.07]], "born_charges_e": [{"site": "Ba1", "mean": 2.68, "tensor": [[2.79, 0, 0], [0, 2.79, 0], [0, 0, 2.45]]}, {"site": "Ba2", "mean": 2.75, "tensor": [[2.7, 0, 0], [0, 2.7, 0], [0, 0, 2.84]]}, {"site": "Ca", "mean": 2.78, "tensor": [[2.63, 0, 0], [0, 2.63, 0], [0, 0, 3.07]]}, {"site": "Sb", "mean": 4.85, "tensor": [[4.99, 0, 0], [0, 4.99, 0], [0, 0, 4.58]]}, {"site": "O1", "mean": -2.42, "tensor": [[-1.74, 0, 0], [0, -3.32, -1.02], [0, -0.9, -2.21]]}, {"site": "O2", "mean": -2.23, "tensor": [[-2.31, 0.19, -0.27], [0.19, -2.09, 0.16], [-0.37, 0.21, -2.29]]}], "infrared_active_frequencies_cm-1": [96, 99, 99, 118, 127, 199, 250, 267, 288, 319, 352, 358, 473, 599, 664, 740], "permittivity_that_each_adds": [2.66, 0.64, 0.27, 2.38, 4.02, 3.15, 3.0, 1.34, 0.05, 0.37, 0.02, 0.12, 0.04, 0.23, 0.41, 0.04], "other_optical_frequencies_cm-1": [87, 95, 95, 145, 145, 233, 251, 280, 347, 409, 656, 772], "highest_polar_longitudinal_frequency_cm-1": 762}, "ground_state": {"method": "r²SCAN", "program": "dft", "energy_above_hull_meV_per_atom": 7, "magnetic_order": "none"}, "notes_on_the_results": {"notes": ["Of the 18.7 that the ions add to the mean permittivity, 4.02 comes from the vibration at 127 cm⁻¹ (kinetic energy 61% Ba, 21% O and 15% Sb), 3.15 from that at 199 cm⁻¹ (84% O and 13% Sb) and 3.00 from that at 250 cm⁻¹ (76% O, 13% Ca and 10% Sb). The lowest vibration that adds 0.1 or more is at 96 cm⁻¹ (73% Ba and 22% O), and adds 2.66. The polar vibrations' mean frequency, weighted by what each adds and taken over inverse squares, is 140 cm⁻¹.", "The lowest optical vibration's kinetic energy is 100% O, and the highest one's 95% O.", "The structure's symmetry forbids piezoelectricity.", "The remaining notes are on the crystal's structure and ground state.", "The crystal lies 7 meV per atom above another structure of this formula, a measured one (COD 2104082) in space group C2/c."]}, "run_times": {"this_property": ["r²SCAN DFPT Γ-point phonons, permittivity and Born charges with their ground state (15 atoms, 100 k-points, further k-points of its own for the field's response): 73 s on 16 vCPUs (Intel Xeon)."]}}